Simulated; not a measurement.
{"formula": "SrRh2", "space_group": "Fd-3m", "property": "surface energy and work function", "of": {"face": "(1 0 0)", "termination": "half a plane of Rh, with Sr at 0.96 Å beneath it as cut"}, "method": {"name": "r²SCAN on a slab", "program": "dft", "known_error": "In our r²SCAN tests on four faces of Fe and Ni, work functions were 0.25 to 1.0 eV too low, and Fe's mean surface energy matched measurement; other magnets' are untested."}, "notes": ["The slab was started in the crystal's magnetic order, and no other was tried at the face.", "The surface stress is rough: in our test on one face of a metal, it went from 0.8 to 1.9 N/m with the mesh and the thickness.", "The cut leaves half of one plane on each side, and a face that ends in a whole plane can have very different values.", "The cut breaks 33.8 Sr–Rh (3.19 Å), 13.5 Rh–Rh (2.72 Å) and 6.8 Sr–Sr (3.33 Å) bonds per nm², for the two new faces together.", "The slab is bare and stoichiometric. A learned potential (PET-OMat) chose its cut and starting positions, from which r²SCAN relaxed it. A reconstruction may have been missed, and no other thickness was tried."], "caution": "The crystal's structure or ground state is in some doubt; see the notes after the results.", "values": {"surface_energy_J_per_m2": 1.34, "work_function_eV": 3.17, "tensile_surface_stress_averaged_over_directions_N_per_m": 1.7, "outer_atoms_move_out_from_slab_middle_A": {"Rh": -0.3}}, "structure": {"origin_choice": 2, "cell": {"a": 7.694}, "sites": [["Sr", "8a", 0.125, 0.125, 0.125], ["Rh", "16d", 0.5, 0.5, 0.5]], "relaxed_in": "r²SCAN", "starting_structure": "a measured one from the Crystallography Open Database", "slab": {"atoms": 36, "thickness_A": 11.5, "surface_cell": {"a": 5.44, "b": 10.88, "gamma": 90.0}}}, "ground_state": {"method": "r²SCAN", "program": "dft", "energy_above_hull_meV_per_atom": 0, "magnetic_order": "ferromagnetic"}, "notes_on_the_results": {"notes": ["Another cut of this face gives 1.42 J/m², as the mean of its two sides.", "Another cut of this face gives 1.39 J/m².", "The remaining notes are on the crystal's structure and ground state.", "DFT often gives a metal weak moments that the real one lacks, so this one's may not be real."]}, "run_times": {"this_property": ["The learned potential PET-OMat, first guess at the structure, which DFT may not use (6 atoms): 10 s on 4 vCPUs (AMD EPYC).", "The learned potential PET-OMat, screening and relaxations of candidate slabs, 3 runs (at most 96 atoms): from 27 s (1 face) to 2.8 min (7 faces) on 16 vCPUs (AMD EPYC), summing to 3.9 min.", "r²SCAN relaxation in a fixed cell, 10 runs (spin-polarised, cell with vacuum): from 60 s (18 atoms, 49 k-points, 4 steps) to 4.8 min (36 atoms, 25 k-points, 7 steps) on 16 vCPUs (Intel Xeon), summing to 30 min.", "r²SCAN single point, 10 runs (spin-polarised): from 41 s (18 atoms, 100 k-points, cell with vacuum) to 5.2 min (24 atoms, 80 k-points, cell with vacuum) on 16 vCPUs, summing to 29 min.", "r²SCAN single point, 3 runs (6 atoms, spin-polarised): from 2.0 min (1,500 k-points) to 2.6 min (1,920 k-points) on 4 vCPUs (Intel Xeon), summing to 6.8 min.", "Together these used 17 vCPU-hours.", "These runs were for 7 cuts of its faces together."]}}